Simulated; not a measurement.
{"formula": "Cs2Pb2Br5F", "space_group": "Amm2", "property": "relaxed structure and formation energy", "method": {"name": "r²SCAN+rVV10", "program": "dft"}, "notes": ["The values with spin–orbit coupling rest on a further run, with no atom moved. All the others leave it out. In our tests on four compounds of Pb, formation energies lay 0.12 eV per atom below measured enthalpies on average without the coupling, and 0.03 below with it.", "The hull is built from a list of measured and predicted phases of these elements, in the same method. Most of those were relaxed by a learned potential and then loosely by DFT, which in a few left the potential's cell as it was.", "Without spin–orbit coupling, which lowers free atoms of Tl, Pb, Bi and Po, the cohesive energy is too high.", "A label such as Cs1 counts that element's sites, in the structure's order.", "The formation energy is relative to bcc Cs, fcc Pb, solid Br₂ and F₂ molecules.", "Our list of phases has no other structure of this formula, so none was compared.", "Without spin–orbit coupling, the gap in r²SCAN+rVV10 of a halide of Tl or Pb is typically about 10% too narrow.", "With spin–orbit coupling a gap in r²SCAN+rVV10 is usually too narrow, so it needn't be nearer the real one than the gap without."], "caution": "Some of these results are doubtful; see the notes after them.", "values": {"formation_energy_eV_per_atom": -1.683, "energy_above_hull_meV_per_atom": 40, "cohesive_energy_eV_per_atom": 3.29, "band_gap_eV": 2.35, "gap_is_direct": false, "least_direct_gap_eV": 2.44, "density_g_per_cm3": 5.1, "volume_Å3_per_atom": 35.8, "magnetic_order": "none", "formation_energy_with_spin_orbit_eV_per_atom": -1.624, "band_gap_with_spin_orbit_eV": 1.38, "least_direct_gap_with_spin_orbit_eV": 1.38, "dimensions_of_bonding": 3, "is_polar": true, "nearest_neighbours_Å": {"Pb–F": 2.34, "Pb–Br": 2.91, "Cs–F": 3.59, "Cs–Br": 3.69}, "neighbours": {"Cs1": "10 Br at 3.69 to 4.09 Å", "Cs2": "2 F at 3.59 Å and 10 Br (4 at 3.81, 2 at 4.04 and 4 at 4.25 Å)", "Pb": "1 F at 2.34 Å and 5 Br at 2.91 to 3.08 Å [PbFBr₅ octahedron, angles 80 to 112°]", "Br1 and Br2": "2 Pb at 2.97 to 3.04 Å (159 to 171° apart) and 4 Cs at 3.81 to 4.09 Å", "Br3": "2 Pb at 2.91 and 3.08 Å (162° apart) and 4 Cs (2 at 3.69 and 2 at 4.25 Å)", "F": "2 Pb at 2.34 Å (135° apart) and 2 Cs at 3.59 Å"}, "lowest_mixture_of_other_formulas": [{"formula": "Cs4PbBr6", "space_group": "R-3c", "share_of_atoms": 0.367, "formation_energy_eV_per_atom": -1.802, "structure_is_from": "the Materials Project"}, {"formula": "CsPbBr3", "space_group": "Pnma", "share_of_atoms": 0.333, "formation_energy_eV_per_atom": -1.491, "structure_is_from": "the Materials Project"}, {"formula": "PbBrF", "space_group": "P4/nmm", "share_of_atoms": 0.3, "formation_energy_eV_per_atom": -1.882, "structure_is_from": "the Materials Project"}], "energy_above_that_mixture_meV_per_atom": 40}, "structure": {"cell": {"a": 5.93, "b": 10.305, "c": 11.719}, "sites": [["Cs", "2a", 0, 0, 0], ["Cs", "2a", 0, 0, 0.4361], ["Pb", "4e", 0.5, 0.21, 0.6848], ["Br", "2b", 0.5, 0, 0.2322], ["Br", "4d", 0, 0.2104, 0.7037], ["Br", "4e", 0.5, 0.2052, 0.9476], ["F", "2b", 0.5, 0, 0.6084]], "relaxed_in": "r²SCAN+rVV10", "before_relaxation": {"source": "a calculated one, made by putting other elements into a structure from the Materials Project or the Crystallography Open Database and relaxing it with the learned potential PET-OMat", "space_group": "Amm2", "cell": {"a": 6.087, "b": 10.733, "c": 11.926}, "sites": [["Cs", "2a", 0, 0, 0], ["Cs", "2a", 0, 0, 0.4448], ["Pb", "4e", 0.5, 0.2155, 0.7065], ["Br", "2b", 0.5, 0, 0.2502], ["Br", "4d", 0, 0.2191, 0.7091], ["Br", "4e", 0.5, 0.2072, 0.9619], ["F", "2b", 0.5, 0, 0.6643]]}}, "notes_on_the_results": {"notes": ["DFT reaches this structure both by itself and after a learned potential has taken the relaxation's first steps. No distortion of lower symmetry was looked for, except any that an order of spins or orbitals brings, so the crystal may be unstable against one.", "The crystal's relaxation moved far from the starting structure.", "Through its 5 Br and 1 F, Pb shares corners with 6 Pb (Pb–F/Br–Pb 135 to 171°). That count leaves out Cs.", "No moments survive from a start with parallel spins.", "The band gap is indirect, from the zone-boundary point k = (0.5, 0, 0) to the zone-boundary point k = (0.5, 0, 1). The least direct gap lies at the zone-boundary point k = (0.5, 0, 0). Here k is in the reciprocal axes of the conventional cell."], "on_the_method": {"known_error": "On compounds with a large volume per atom in our tests, it missed measured formation enthalpies by 0.06 eV per atom and volumes by 1.7% on average. Its competing phases and elements may have used any of our builds. Put on one zero, their energies agreed within 0.13 meV per atom in nine of ten, but about one magnetic run in fifty ended in another state."}}, "run_times": {"relaxation_and_ground_state": ["The learned potential PET-MAD, first guess at the structure, which DFT may not use (10 atoms): 10 s on 4 vCPUs (Intel Xeon).", "r²SCAN+rVV10 single point, 3 runs (10 atoms): from 17 s (16 k-points) to 29 s (32 k-points, spin-polarised) on 4 vCPUs (Intel Xeon), summing to 72 s.", "r²SCAN+rVV10 relaxation, 2 runs (10 atoms): 38 s (16 k-points, 7 steps) and 53 s (32 k-points, 8 steps) on 4 vCPUs (Intel Xeon).", "r²SCAN+rVV10 relaxation (10 atoms, 120 k-points, 4 steps): 16 s on 16 vCPUs (Intel Xeon).", "r²SCAN+rVV10 single point with band energies (10 atoms, 32 k-points, bands at 47 k-points): 11 s on 16 vCPUs (Intel Xeon).", "r²SCAN+rVV10 single point with band energies (10 atoms, 32 k-points, bands at 15 k-points): 28 s on 4 vCPUs (Intel Xeon).", "r²SCAN+rVV10+SOC single point with band energies, 2 runs (10 atoms, 16 k-points): 19 s (bands at 11 k-points) and 19 s (with a search for the band edges over many further k-points) on 16 vCPUs (Intel Xeon).", "Together these used 31 vCPU-minutes."]}}